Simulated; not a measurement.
{"formula": "ScNiSn", "space_group": "P-62m", "property": "dilute substitutional solute", "of": {"solute": "Si"}, "method": {"name": "r²SCAN supercell, relaxed in a fixed cell and corrected for its strain", "program": "dft", "known_error": "In pure non-magnetic metals, plain r²SCAN missed 22 measured heats of solution by 0.13 eV on average and up to 0.5, 32 changes of volume by 0.6 Å³ and up to 3.8, with transition metals' the worst, and 18 bindings with a vacancy by 0.07 eV and up to 0.2, and all three heats at saturation were 0.3 to 0.7 eV too high; no compound was checked."}, "notes": ["One atom of Si took the place of one of Sn or Ni or Sc in a supercell of 54 atoms that repeats every 10.1 Å, and the atoms were relaxed in the fixed cell. Each of four unlike sites was calculated.", "An element's sites are numbered in the order in which the structure lists them.", "The values leave out spin–orbit coupling."], "values": {"replaces": "Sn", "heat_of_solution_from_its_element_eV": -0.67, "chemical_potential_of_the_replaced_atom_for_that_heat_from_its_element_eV": -0.47, "heat_of_solution_at_saturation_eV": 0.58, "change_of_volume_Å3_per_solute_atom": -8.9}, "structure": {"cell": {"a": 7.188, "c": 3.529}, "sites": [["Sc", "3f", 0.396, 0, 0], ["Ni", "1a", 0, 0, 0], ["Ni", "2d", "1/3", "2/3", 0.5], ["Sn", "3g", 0.7297, 0, 0.5]], "relaxed_in": "r²SCAN", "starting_structure": "a calculated one from the Materials Project"}, "ground_state": {"method": "r²SCAN", "program": "dft", "energy_above_hull_meV_per_atom": 0, "magnetic_order": "none"}, "notes_on_the_results": {"notes": ["Its heat of solution on Sn is −0.67 eV, counted from Si (space group Fd-3m), so dissolving it gives off heat. That is for the growth of the host that favours the solute most, with a chemical potential, counted from the element at 0 K, of −0.47 eV for Sn, in equilibrium with solid Sc₃Ni₄Sn₃ from our own calculations and solid Sc₆Sn₅ from the Materials Project. The heat would be 0.49 eV on Ni2, 0.99 eV on Sc and 1.37 eV on Ni1, in the growth that favours each. So those differences needn't be site preferences. The Si prefers the site of Sn to that of Ni2 by 1.19 eV where the host is grown poorest in Sn, the site of Sn to that of Ni2 by 0.69 eV where it is poorest in Ni, and the site of Sn to that of Ni2 by 0.72 eV where it is poorest in Sc. At saturation the heat on Sn is 0.58 eV, with chemical potentials, counted from the elements at 0 K, of −0.81 eV for Si and −0.02 eV for Sn, in equilibrium with solid ScNiSi from the Materials Project. The higher the heat at saturation, the less dissolves.", "With the Si on Sn, relaxing moves the nearest atoms: 4 Ni by 0.18 Å inwards on average; 6 Sc by 0.08 Å inwards on average. The Si ends 0.05 Å off the site, and as nearest neighbours has 4 Ni at 2.43 to 2.48 Å and 6 Sc at 2.87 to 3.01 Å. By the cell's stress and the host's bulk modulus, each atom of Si would shrink the crystal by 8.9 Å³, or 51% of a mean atom's volume. For the fixed cell's strain, 0.02 eV has been taken off its energy there. This state has no moments, and no run started with one on the solute.", "On Ni2 the Si would change the volume by +6.8 Å³, and has 1 Ni at 2.62 Å, 3 Sn at 2.80 Å and 6 Sc at 2.83 to 3.05 Å. On Sc it would change the volume by −4.1 Å³, and has 5 Ni at 2.43 to 2.88 Å and 6 Sn at 2.94 to 3.14 Å. On Ni1 it would change the volume by +10.7 Å³, and has 6 Sn at 2.75 to 2.78 Å and 3 Sc at 2.78 Å.", "No site between the atoms was calculated. Each cell was relaxed again after the Si had been pushed 0.3 Å off its place, so that no symmetry could hold it. That lowered the cell's energy by 0.28 eV for the lone Si on Ni1, and the results above are for that form. A lower form may still have been missed. Zero-point motion and the entropy of vibrations are left out."]}, "run_times": {"this_property": ["Choice of a supercell: 2 s on 16 vCPUs (Intel Xeon).", "r²SCAN single point, 15 runs: from 38 s (9 atoms, 1,050 k-points) to 5.6 min (54 atoms, 175 k-points) on 16 vCPUs (AMD EPYC), summing to 36 min.", "r²SCAN relaxation in a fixed cell, 13 runs (54 atoms, 3×3×3 k-mesh): from 38 s (5 steps) to 3.1 min (8 steps) on 16 vCPUs (AMD EPYC), summing to 22 min.", "Together these used 15 vCPU-hours.", "Its runs, timed or not, include those on the perfect crystal, but not any shared ones behind its elements' energies and its competing phases."]}}